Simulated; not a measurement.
{"material": "amorphous SiO₂/largely crystalline HfO₂ with an oxide layer of 75% Ti and 25% Eu", "family": "dipole layers between amorphous silica and largely crystalline hafnia", "design": {"dopant": "Eu", "codopant": "Ti", "share": 75}, "added_cations_1e14_per_cm2": {"Eu": 1.81, "Ti": 5.44}, "method": "Learned potentials made this structure. NEP89 quenched the two films, and PET-MAD relaxed them, and then, with every mass set to 25 u, melted the middle of the stack at 5000 K, held it at 3200 K for 4.5 ps, cooled it to 1400 K in 9 ps and then to 100 K, and relaxed it. r²SCAN in VASP at 420 eV (PAW, Γ point, dipole correction) then relaxed it for up to 12 steps, towards 0.12 eV/Å. Atoms tagged 0 stayed where the potentials put them, and those tagged 2 moved as one body. A threshold shift is the vacuum step of a blank, which is the same stack with a layer of HfO₂, less this stack's. The learned potential is poor for open 4f shells, so it melted Y in place of Eu, and only the DFT relaxation tells the two apart. There Eu is trivalent, with its 4f electrons held in the core, so their levels are left out of the gap. Our DFT code has no PAW file of Eu, Gd or Yb with 4f in the core, so VASP calculated these cells. The undoped ones are our DFT code's.", "check_against_measurements": "This method missed its check: for six elements, differences between mean shifts were 0.32 V off, where 0.25 was allowed and predicting no change gives 0.44. That supports a large change's direction, and not its size. The other quantities are unchecked. No measured shift was compared for Eu. Measured with Ti alone, in other stacks: about +0.25 V for 1 nm of its oxide (Maeng et al., Applied Physics Letters 96, 082905, 2010).", "limits": "There is no silicon channel, gate metal or fixed charge, and the layer was put at the interface by hand. The potentials have no explicit long-range electrostatics. PET-MAD's energies favour large dipoles more than r²SCAN's do, so it probably exaggerates differences between layers. The slab's free faces can set its gap. The melt's height is fixed by an assumed volume for each oxide, which the added thickness mostly repeats.", "note": "This is one small glass. Its step scatters from glass to glass by 0.6 to 1.2 V, depending on the layer, so only the mean of many is a prediction. A state's shares are of its weight inside VASP's PAW spheres, and another division would give other shares.", "zero_of_the_shifts": "The blank only adds HfO₂ to HfO₂, which should shift nothing, yet its vacuum step lies 0.26 ± 0.05 V from that of the stack with no layer, for an unknown cause. So the zero of these shifts is unsure by about that much, and those from the blank were mostly more negative than the measured ones. This layer's mean shift is negative from the blank and positive from the stack with no layer, so the calculation doesn't show which way it moves a threshold.", "threshold_shift_of_all_cells_V": {"mean": -0.197, "standard_error": 0.057, "cells": 125, "mean_from_the_stack_with_no_layer": 0.061}, "r2SCAN": {"vacuum_step_hafnia_less_silica_eV": -1.431, "slab_gap_eV": 3.002, "highest_filled_state_shares": {"O": 0.9, "Si": 0.0, "Hf": 0.06, "Ti": 0.01, "Eu": 0.04}, "lowest_empty_state_shares": {"O": 0.06, "Si": 0.0, "Hf": 0.05, "Ti": 0.89, "Eu": 0.0}, "threshold_shift_V": 0.433, "largest_force_left_eV_per_angstrom": 0.28, "dopants": {"Eu": {"effective_coordination_number": 6.03, "oxygen_bond_angstrom": 2.306, "share_of_its_oxygens_on_Si": 0.42, "share_of_its_oxygens_on_Hf": 0.5}, "Ti": {"effective_coordination_number": 4.22, "oxygen_bond_angstrom": 1.875, "share_of_its_oxygens_on_Si": 0.32, "share_of_its_oxygens_on_Hf": 0.55}}, "Si_O_Si_bridges": 42, "oxygens_on_one_Si": 12, "O_O_bonds": 0}, "structure_from_the_learned_potentials": {"cell_angstrom": [10.5, 10.5, 29.0], "elements": "O O Si Si Si Si O Si O O O Si O O O O O O O O Si Si Si Si O O O O O O O Si O O O O O O Si O Si O O O Si Si Si Si O O Si Si Si O O O Si O O O O O O Si Si Si O O O O O O Hf O O O Hf O Hf O O Hf Hf O Hf O O O O Hf O Hf Hf O O O O O O O O O O O O O O O O Hf O O Hf Hf O Hf O O O O Hf Hf Hf O Hf Hf Hf Hf O O O O O O Hf O O O O Hf Hf O O Hf O O Ti Ti O Ti O O O O Eu Ti O O O O O O Eu Ti O Ti O", "tags": "01000011111001110101001001000010001001101101101111101111101100010011000011211122222122212221112211222121211111121222211212121221121122211211212111111111111111111111111", "positions_angstrom": [[1.488, 1.186, 6.895], [3.665, 1.575, 9.689], [5.208, 3.607, 6.239], [2.001, 6.512, 8.46], [0.108, 1.765, 7.589], [2.524, 10.424, 6.669], [0.12, 8.371, 18.191], [7.765, 0.564, 13.397], [3.078, 4.114, 10.484], [4.407, 10.202, 12.956], [8.737, 1.801, 13.062], [10.142, 4.735, 7.889], [2.964, 9.984, 8.188], [8.348, 8.445, 10.761], [4.836, 9.79, 10.31], [6.639, 0.274, 12.253], [0.076, 7.246, 5.095], [8.767, 9.796, 13.684], [6.92, 10.474, 6.107], [8.285, 6.998, 13.039], [5.449, 0.636, 6.441], [6.545, 5.991, 6.38], [3.468, 5.716, 10.697], [3.738, 6.014, 6.104], [5.057, 3.62, 7.855], [8.112, 3.558, 11.296], [7.717, 6.801, 5.624], [5.443, 2.107, 5.762], [2.614, 6.814, 5.271], [1.752, 9.341, 5.737], [2.408, 6.792, 9.974], [5.653, 4.68, 8.918], [9.348, 0.839, 7.08], [1.266, 7.563, 7.464], [8.686, 0.573, 10.371], [9.539, 5.99, 7.069], [3.376, 6.123, 7.689], [6.377, 3.458, 16.698], [8.694, 4.917, 10.657], [9.103, 8.836, 6.21], [5.426, 9.654, 11.837], [0.298, 1.798, 9.192], [10.342, 3.314, 7.109], [4.169, 1.81, 15.0], [7.916, 3.228, 12.861], [9.23, 7.217, 6.024], [4.152, 2.886, 10.541], [7.502, 7.397, 11.651], [4.846, 5.803, 9.837], [9.124, 4.559, 9.155], [10.346, 0.678, 10.258], [4.172, 0.146, 9.066], [3.167, 6.861, 16.374], [7.486, 6.032, 10.753], [9.878, 5.482, 11.648], [0.209, 6.21, 14.115], [9.416, 5.791, 13.209], [7.96, 9.428, 8.304], [0.556, 0.808, 11.673], [10.399, 9.661, 9.553], [6.523, 4.466, 5.813], [3.907, 4.44, 5.676], [3.986, 0.092, 5.921], [8.75, 9.562, 9.704], [1.427, 7.761, 5.847], [8.323, 10.082, 6.878], [5.644, 3.477, 10.12], [3.414, 6.18, 12.205], [5.176, 6.732, 5.914], [1.083, 5.178, 8.5], [6.45, 5.825, 8.031], [5.37, 0.556, 8.061], [7.233, 1.51, 19.844], [4.003, 0.198, 18.018], [7.462, 4.194, 22.082], [9.424, 2.614, 16.712], [5.658, 9.397, 18.065], [9.212, 5.624, 20.107], [7.462, 7.975, 23.461], [0.467, 6.728, 21.88], [3.962, 4.2, 22.092], [5.713, 5.311, 22.366], [3.96, 7.978, 23.467], [5.625, 2.796, 19.979], [5.712, 0.067, 22.374], [0.462, 4.199, 22.092], [9.212, 1.429, 23.854], [2.411, 2.807, 19.891], [2.211, 1.434, 23.861], [3.962, 2.73, 23.485], [5.712, 1.431, 23.852], [0.472, 6.981, 19.782], [7.466, 6.984, 19.751], [8.612, 4.441, 13.699], [2.212, 9.126, 23.898], [2.212, 3.879, 23.905], [2.624, 5.356, 16.64], [7.095, 0.717, 14.894], [9.208, 3.874, 23.903], [0.465, 9.453, 22.082], [3.954, 1.481, 21.899], [5.662, 0.205, 20.227], [2.21, 6.684, 23.845], [1.698, 2.683, 16.871], [7.46, 1.476, 21.896], [9.017, 0.007, 16.781], [7.88, 3.046, 18.771], [7.706, 8.705, 18.296], [5.857, 5.603, 20.291], [9.227, 4.512, 18.157], [7.39, 5.647, 18.231], [3.95, 6.729, 21.881], [7.556, 1.95, 16.581], [0.464, 7.976, 23.466], [5.714, 9.122, 23.893], [2.212, 0.072, 22.379], [7.462, 9.449, 22.075], [2.256, 8.016, 19.767], [9.233, 8.23, 20.182], [3.96, 9.454, 22.082], [3.978, 1.527, 19.714], [0.462, 2.729, 23.486], [2.177, 4.278, 18.349], [9.213, 6.679, 23.834], [0.707, 1.68, 19.863], [9.212, 5.31, 22.366], [2.212, 5.316, 22.37], [3.926, 6.822, 19.752], [0.431, 0.466, 18.276], [5.715, 3.876, 23.904], [4.076, 5.193, 18.616], [2.264, 0.314, 20.227], [5.71, 6.682, 23.832], [0.464, 1.481, 21.899], [7.462, 2.727, 23.482], [2.093, 5.522, 20.182], [9.134, 0.515, 20.118], [9.211, 9.12, 23.891], [6.145, 8.968, 16.229], [5.835, 4.207, 18.51], [9.214, 0.066, 22.375], [9.47, 5.14, 16.289], [7.46, 6.723, 21.878], [8.011, 9.218, 15.701], [0.282, 1.08, 14.716], [2.088, 0.299, 16.292], [4.979, 1.541, 13.411], [0.013, 6.546, 16.125], [3.847, 7.744, 17.645], [0.34, 1.373, 16.495], [6.451, 2.798, 13.375], [5.602, 8.024, 19.571], [4.156, 2.359, 12.089], [9.204, 7.715, 15.881], [2.316, 7.281, 13.619], [9.331, 9.503, 18.757], [3.912, 7.037, 14.989], [0.505, 5.802, 18.088], [0.199, 3.398, 19.003], [6.744, 0.741, 17.975], [1.16, 9.133, 13.37], [1.709, 7.668, 16.127], [2.095, 9.319, 17.927], [3.295, 1.623, 16.583], [4.009, 2.76, 17.95], [0.147, 10.491, 13.289], [6.1, 8.169, 11.984]]}, "structure_after_r2SCAN": {"cell_angstrom": [10.5, 10.5, 29.0], "elements": "O O Si Si Si Si O Si O O O Si O O O O O O O O Si Si Si Si O O O O O O O Si O O O O O O Si O Si O O O Si Si Si Si O O Si Si Si O O O Si O O O O O O Si Si Si O O O O O O Hf O O O Hf O Hf O O Hf Hf O Hf O O O O Hf O Hf Hf O O O O O O O O O O O O O O O O Hf O O Hf Hf O Hf O O O O Hf Hf Hf O Hf Hf Hf Hf O O O O O O Hf O O O O Hf Hf O O Hf O O Ti Ti O Ti O O O O Eu Ti O O O O O O Eu Ti O Ti O", "tags": "01000011111001110101001001000010001001101101101111101111101100010011000011211122222122212221112211222121211111121222211212121221121122211211212111111111111111111111111", "positions_angstrom": [[1.488, 1.186, 6.895], [3.696, 1.562, 9.706], [5.208, 3.607, 6.239], [2.001, 6.512, 8.46], [0.108, 1.765, 7.589], [2.524, 10.424, 6.669], [0.25, 7.114, 18.055], [7.904, 0.32, 13.209], [3.122, 4.074, 10.509], [4.533, 10.017, 12.894], [8.794, 1.663, 13.141], [10.142, 4.735, 7.889], [2.964, 9.984, 8.188], [8.496, 8.193, 10.612], [4.861, 9.712, 10.239], [6.728, 0.193, 12.061], [0.076, 7.246, 5.095], [8.957, 9.563, 13.257], [6.92, 10.474, 6.107], [8.407, 6.956, 13.091], [5.449, 0.636, 6.441], [6.545, 5.991, 6.38], [3.502, 5.681, 10.671], [3.738, 6.014, 6.104], [5.057, 3.62, 7.855], [8.176, 3.357, 11.32], [7.717, 6.801, 5.624], [5.443, 2.107, 5.762], [2.614, 6.814, 5.271], [1.752, 9.341, 5.737], [2.409, 6.744, 9.987], [5.653, 4.68, 8.918], [9.348, 0.839, 7.08], [1.266, 7.563, 7.464], [8.855, 0.36, 10.46], [9.539, 5.99, 7.069], [3.376, 6.123, 7.689], [6.609, 2.41, 16.671], [8.712, 4.74, 10.692], [9.103, 8.836, 6.21], [5.523, 9.556, 11.719], [0.301, 1.734, 9.193], [10.342, 3.314, 7.109], [4.187, 1.303, 14.974], [7.933, 3.053, 12.901], [9.23, 7.217, 6.024], [4.199, 2.851, 10.584], [7.622, 7.276, 11.616], [4.856, 5.813, 9.797], [9.127, 4.521, 9.161], [10.498, 0.506, 10.185], [4.172, 0.146, 9.066], [3.455, 5.798, 16.351], [7.496, 5.843, 10.87], [9.893, 5.336, 11.671], [0.282, 5.808, 14.15], [9.467, 5.596, 13.243], [7.96, 9.428, 8.304], [0.839, 0.517, 11.528], [10.478, 9.544, 9.368], [6.523, 4.466, 5.813], [3.907, 4.44, 5.676], [3.986, 0.092, 5.921], [8.85, 9.42, 9.648], [1.427, 7.761, 5.847], [8.323, 10.082, 6.878], [5.671, 3.484, 10.13], [3.595, 6.108, 12.176], [5.176, 6.732, 5.914], [1.083, 5.178, 8.5], [6.45, 5.825, 8.031], [5.37, 0.556, 8.061], [7.486, 0.46, 19.798], [4.304, -0.896, 17.922], [7.717, 3.078, 22.013], [9.627, 1.724, 16.709], [5.998, 8.376, 18.001], [9.461, 4.544, 20.047], [7.717, 6.858, 23.392], [0.722, 5.612, 21.81], [4.217, 3.083, 22.022], [5.968, 4.194, 22.296], [4.215, 6.861, 23.398], [5.845, 1.68, 19.91], [5.967, -1.05, 22.304], [0.717, 3.082, 22.022], [9.467, 0.312, 23.784], [2.638, 1.665, 19.787], [2.466, 0.317, 23.792], [4.217, 1.613, 23.416], [5.967, 0.314, 23.782], [0.758, 5.792, 19.735], [7.67, 5.866, 19.725], [8.53, 4.346, 13.691], [2.467, 8.01, 23.829], [2.467, 2.762, 23.835], [3.008, 4.286, 16.642], [7.157, 0.152, 14.661], [9.463, 2.758, 23.834], [0.72, 8.336, 22.012], [4.209, 0.364, 21.829], [5.933, -0.887, 20.14], [2.466, 5.567, 23.775], [1.869, 1.658, 16.93], [7.716, 0.36, 21.827], [9.27, -0.748, 16.094], [8.093, 2.041, 18.789], [7.942, 7.629, 18.44], [6.119, 4.523, 20.248], [9.487, 3.437, 18.104], [7.622, 4.572, 18.213], [4.205, 5.612, 21.812], [7.812, 0.928, 16.504], [0.719, 6.86, 23.397], [5.969, 8.006, 23.824], [2.467, -1.044, 22.31], [7.717, 8.332, 22.006], [2.475, 6.881, 19.694], [9.61, 7.151, 20.25], [4.215, 8.337, 22.012], [4.216, 0.417, 19.637], [0.717, 1.613, 23.416], [2.432, 3.209, 18.316], [9.468, 5.562, 23.764], [0.917, 0.555, 19.776], [9.467, 4.193, 22.296], [2.467, 4.2, 22.301], [4.198, 5.752, 19.687], [0.482, -0.684, 18.183], [5.97, 2.759, 23.835], [4.327, 4.066, 18.67], [2.498, -0.815, 20.109], [5.965, 5.565, 23.762], [0.719, 0.364, 21.829], [7.717, 1.611, 23.412], [2.335, 4.398, 20.165], [9.367, -0.592, 20.118], [9.466, 8.003, 23.822], [6.573, 8.218, 16.125], [6.098, 3.12, 18.472], [9.468, -1.05, 22.305], [9.621, 4.422, 16.338], [7.715, 5.606, 21.808], [8.206, 8.417, 15.082], [0.61, 0.607, 14.561], [2.217, -0.689, 16.201], [5.064, 1.328, 13.388], [0.096, 5.876, 16.274], [4.148, 6.664, 17.627], [0.482, 0.346, 16.339], [6.478, 2.601, 13.409], [5.848, 6.943, 19.514], [4.217, 2.241, 12.1], [9.274, 7.041, 15.829], [2.409, 6.813, 13.773], [9.563, 8.33, 18.875], [4.131, 6.176, 14.974], [0.82, 4.614, 18.075], [0.362, 2.272, 19.041], [7.163, -0.337, 17.938], [1.253, 8.667, 13.273], [1.959, 6.623, 16.193], [2.321, 8.287, 17.911], [3.445, 0.702, 16.506], [4.267, 1.66, 17.89], [0.365, 10.118, 13.092], [6.26, 8.102, 11.934]]}, "run_times": ["melt and quench of 2 cells with the learned potential PET-MAD, 64 runs (167 atoms): 2,162 to 5,588 s each on 4 vCPUs (AMD EPYC, Intel Xeon).", "r²SCAN relaxation in VASP, 128 runs (167 atoms): 905 to 18,581 s each on 16 vCPUs (AMD EPYC, Intel Xeon).", "HSE06 single point in VASP, 4 runs (167 atoms): 1,545 to 2,309 s each on 16 vCPUs (AMD EPYC)."]}